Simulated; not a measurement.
{"formula": "Sr3CaS4", "space_group": "Cmmm", "property": "lattice thermal conductivity", "of": {"temperature_K": 300}, "method": {"name": "the phonons' Boltzmann equation with three-phonon, four-phonon and isotope scattering, and wave-like tunnelling between branches, on forces from r²SCAN+rVV10", "program": "The DFT code, phono3py 4.13 and FourPhonon 1.3, with our own scripts for the force constants", "known_error": "In our test of r²SCAN near 300 K on 44 crystals that are bonded in three dimensions, it lay typically 13% above single crystals' measured values and 50% above polycrystals', and one in ten was off by a factor of 2."}, "notes": ["Sr and Ca are ordered here on sites with like surroundings, over which a real sample may mix them at random. The conductivity is the ordered model's. Scattering by disorder is left out, so the disordered alloy's may be several times lower, above all where it mixes unlike masses.", "The conductivity is a mean over directions, for the perfect lattice as it is at 0 K, whether or not that survives to this temperature.", "The force constants were fitted to the forces in 140 randomly displaced supercells, with Born charges found by perturbation theory with r²SCAN.", "The strongest bonds set the cubic forces' share, which says little of a loosely held atom.", "The carriers' medians are weighted by the heat that each mode carries, and that of the free path needn't be the product of the other two. These medians follow whichever modes still carry the heat, so more scattering can raise them.", "Branches are counted from the lowest at each wavevector.", "The phonons' mesh has 1,530 wavevectors, and a listed mode's share of the heat is that of all its equivalent wavevectors together. The modes nearest Γ also stand for the longer waves that the mesh misses, so their shares, and those of the lowest frequencies, depend on the mesh.", "Tunnelling between branches is in the conductivity, and is left out of the shares of the heat and of the medians.", "The grains' walls are taken to scatter every phonon. The values by axis within one grain include tunnelling.", "An element's sites are numbered in the order in which the structure lists them.", "Wavevectors q are in the reciprocal axes of the conventional cell. After ≡ comes the shortest equivalent one.", "The remaining notes are on the crystal's structure and ground state.", "The gap in r²SCAN+rVV10 is typically 20 to 30% too narrow, by our tests."], "values": {"conductivity_W_per_m_K": 8.9, "conductivity_by_axis_W_per_m_K": {"a": 8.6, "b": 7.8, "c": 10}, "isotopically_pure_conductivity_W_per_m_K": 9.0, "conductivity_in_100_nm_grains_W_per_m_K": 4.8, "conductivity_by_axis_within_one_100_nm_grain_W_per_m_K": {"a": 4.5, "b": 4.2, "c": 5.6}, "frequency_below_which_heat_is_carried_in_100_nm_grains_cm-1": {"50%": 85, "90%": 165}, "percent_of_heat_by_the_lowest_three_branches_in_100_nm_grains": 61, "lattice_thermal_diffusivity_mm2_per_s": 5.9, "isochoric_heat_capacity_MJ_per_m3_K": 1.49, "heat_carriers": {"median_free_path_nm": 59, "median_speed_km_per_s": 2.7, "median_lifetime_ps": 20, "percent_of_heat_capacity_that_carries_half_the_heat": 1.1}, "frequency_below_which_heat_is_carried_cm-1": {"50%": 56, "90%": 140}, "percent_of_heat_by_frequency_cm-1": {"0 to 20": 17, "20 to 40": 21, "40 to 60": 14, "60 to 80": 15, "80 to 100": 12, "100 to 120": 7, "120 to 140": 4, "140 to 160": 4, "160 to 180": 3, "over 180": 4}, "percent_of_heat_by_branch": {"1": 43, "2": 19, "3": 15, "4": 3, "5": 3, "6": 2, "7 to 24": 15}, "modes_that_carry_the_most_heat": [{"branch": 1, "at": "q = (1/9, 1/5, 1/17)", "equivalent_wavevectors": 8, "frequency_cm-1": 25, "speed_km_per_s": 2.9, "lifetime_ps": 250, "percent_of_heat": 3.4}, {"branch": 1, "at": "q = (0, 0, 1/17)", "equivalent_wavevectors": 2, "frequency_cm-1": 14, "speed_km_per_s": 2.9, "lifetime_ps": 750, "percent_of_heat": 3.2}, {"branch": 1, "at": "q = (1/9, 0, 1/17)", "equivalent_wavevectors": 4, "frequency_cm-1": 18, "speed_km_per_s": 2.8, "lifetime_ps": 430, "percent_of_heat": 3.0}, {"branch": 1, "at": "q = (1/9, 0, 0)", "equivalent_wavevectors": 2, "frequency_cm-1": 13, "speed_km_per_s": 2.9, "lifetime_ps": 760, "percent_of_heat": 2.9}, {"branch": 2, "at": "q = (1/9, 0, 1/17)", "equivalent_wavevectors": 4, "frequency_cm-1": 18, "speed_km_per_s": 2.8, "lifetime_ps": 400, "percent_of_heat": 2.8}, {"branch": 2, "at": "q = (0, 1/5, 0)", "equivalent_wavevectors": 2, "frequency_cm-1": 16, "speed_km_per_s": 2.8, "lifetime_ps": 490, "percent_of_heat": 2.6}, {"branch": 1, "at": "q = (0, 1/5, 0)", "equivalent_wavevectors": 2, "frequency_cm-1": 16, "speed_km_per_s": 2.8, "lifetime_ps": 490, "percent_of_heat": 2.6}, {"branch": 1, "at": "q = (1/9, 2/5, 1/17)", "equivalent_wavevectors": 8, "frequency_cm-1": 37, "speed_km_per_s": 2.7, "lifetime_ps": 110, "percent_of_heat": 1.2}], "heat_capacity_weighted_anharmonic_linewidth_percent_of_frequency": 0.98, "cubic_forces_at_classical_thermal_displacements_percent_of_harmonic": 17, "four_phonon_percent_of_heat_carrying_phonons_scattering": 7, "tunnelling_percent_of_conductivity": 1}, "structure": {"cell": {"a": 8.396, "b": 11.869, "c": 4.196}, "sites": [["Sr", "2a", 0, 0, 0], ["Sr", "4f", 0.25, 0.25, 0.5], ["Ca", "2b", 0.5, 0, 0], ["S", "4h", 0.2587, 0, 0.5], ["S", "4i", 0, 0.2545, 0]], "relaxed_in": "r²SCAN+rVV10", "starting_structure": "a calculated one from the Materials Project"}, "ground_state": {"method": "r²SCAN+rVV10", "program": "dft", "energy_above_hull_meV_per_atom": 14, "magnetic_order": "none"}, "notes_on_the_results": {"notes": ["The conductivity would be 9% higher without four-phonon scattering, and unchanged in the relaxation-time approximation.", "Our own correction for the longest sound waves, which phono3py's mesh samples poorly, gives 10% of the conductivity.", "By the fitted force constants, the lowest optical mode at Γ is 91 cm⁻¹, moving the atoms mostly along c, with 80% of its kinetic energy on Sr (46% on Sr1 and 34% on Sr2) and 18% on S (11% on S1); and the lowest mode of the waves that double the cell, at the zone-boundary point q = (1, 0, 0) ≡ (0, 1, 0), is 65 cm⁻¹, moving the atoms mostly along a, with 78% of its kinetic energy on Sr (78% on Sr2) and 22% on S (22% on S2). A mode can be low because its atoms are heavy, so these shares needn't show which atom is held most loosely.", "A separate calculation of its harmonic spectrum, by frozen waves, found no imaginary mode at its own wavevectors."]}, "run_times": {"this_property": ["Drawing of randomly displaced supercells: 2 s on 4 vCPUs (AMD EPYC).", "r²SCAN+rVV10 single point, 106 runs: from 6 s (24 atoms, 3×3×3 k-mesh) to 16 s (40 atoms, 12 k-points) on 16 vCPUs, summing to 16 min.", "r²SCAN+rVV10 single point, 38 runs: from 8 s (24 atoms, 2×2×2 k-mesh) to 19 s (40 atoms, 4 k-points) on 4 vCPUs (AMD EPYC), summing to 8.1 min.", "r²SCAN DFPT permittivity and Born charges with their ground state (8 atoms, 80 k-points, further k-points of its own for the field's response): 17 s on 4 vCPUs (AMD EPYC).", "phono3py and FourPhonon, phonon Boltzmann transport with three-phonon scattering and randomly sampled four-phonon processes, after a fit of force constants to given forces (8 atoms, 1,530 three-phonon q-points): 3.6 min on 16 vCPUs (AMD EPYC).", "Together these used 5.8 vCPU-hours."]}}